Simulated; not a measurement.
{"formula": "C21H16FN", "space_group": "P-1", "property": "effective masses", "method": {"name": "r²SCAN+rVV10 without spin–orbit coupling or phonons, as the bare bands' conductivity masses, averaged over each edge's carriers at 300 K", "program": "The DFT code and BoltzTraP2 26.3.1"}, "notes": ["A carrier's mass is the harmonic mean over directions.", "The distance to the next band is the least at one k-point, among the states within 0.1 eV of the edge.", "A density-of-states mass gives the effective density of states at 300 K, and can lie under the conductivity mass where a band isn't parabolic.", "Values are capped at 50 mₑ. A heavier mass is only rough, and the interpolation's noise can make it far too light.", "Coordinates of k are in the reciprocal axes of the conventional cell.", "The remaining notes are on the crystal's structure and ground state.", "In a crystal of molecules, the gap in r²SCAN+rVV10 was typically 35 to 45% narrower than by G₀W₀ in our tests."], "structure": {"cell": {"a": 8.73, "b": 8.654, "c": 10.279, "alpha": 74.95, "beta": 77.17, "gamma": 82.07}, "sites": [["C", "2i", 0.0188, 0.2987, 0.0745], ["C", "2i", 0.035, 0.2483, 0.4899], ["C", "2i", 0.0583, 0.2591, 0.3457], ["C", "2i", 0.0923, 0.7052, 0.6915], ["C", "2i", 0.114, 0.6868, 0.8252], ["C", "2i", 0.1257, 0.7204, 0.4656], ["C", "2i", 0.154, 0.2131, 0.5761], ["C", "2i", 0.1546, 0.3077, 0.6677], ["C", "2i", 0.1701, 0.2697, 0.106], ["C", "2i", 0.182, 0.8546, 0.2184], ["C", "2i", 0.1871, 0.2516, 0.2391], ["C", "2i", 0.2104, 0.7226, 0.3251], ["C", "2i", 0.2597, 0.8597, 0.0843], ["C", "2i", 0.2678, 0.0829, 0.5713], ["C", "2i", 0.2656, 0.2732, 0.7514], ["C", "2i", 0.3161, 0.5943, 0.2939], ["C", "2i", 0.3679, 0.7334, 0.0546], ["C", "2i", 0.369, 0.6591, 0.5722], ["C", "2i", 0.3777, 0.0477, 0.6562], ["C", "2i", 0.3775, 0.1425, 0.7468], ["C", "2i", 0.3948, 0.6004, 0.1595], ["H", "2i", 0.0057, 0.3119, 0.9697], ["H", "2i", 0.0676, 0.4095, 0.672], ["H", "2i", 0.0987, 0.9535, 0.2415], ["H", "2i", 0.2299, 0.6609, 0.8513], ["H", "2i", 0.2363, 0.9625, 0.0027], ["H", "2i", 0.2747, 0.2588, 0.0283], ["H", "2i", 0.2679, 0.0081, 0.5013], ["H", "2i", 0.2656, 0.3508, 0.8189], ["H", "2i", 0.3334, 0.4884, 0.3748], ["H", "2i", 0.4021, 0.7156, 0.6439], ["H", "2i", 0.3998, 0.5299, 0.6016], ["H", "2i", 0.4309, 0.7396, 0.95], ["H", "2i", 0.4344, 0.7082, 0.4697], ["H", "2i", 0.4661, 0.9477, 0.6503], ["H", "2i", 0.4653, 0.1162, 0.8113], ["H", "2i", 0.4766, 0.5001, 0.1368], ["N", "2i", 0.2016, 0.6933, 0.5752], ["F", "2i", 0.3349, 0.2243, 0.2666]], "relaxed_in": "r²SCAN+rVV10", "starting_structure": "a measured one from the Crystallography Open Database"}, "values": {"electron_mass_mₑ": 7.8, "electron_masses_by_direction_mₑ": {"at 18° from [101]": 4.7, "at 24° from the normal to the bc plane": 9.1, "at 17° from b": 16}, "electron_density_of_states_mass_mₑ": 7.1, "effective_density_of_conduction_states_at_300_K_per_cm3": 4.7e+20, "conduction_bottom_at": "near k = (0.33, −0.13, 0.53)", "distance_to_the_next_conduction_band_eV": 0.0, "hole_mass_mₑ": 7.1, "hole_masses_by_direction_mₑ": {"at 13° from the normal to the ab plane": 3.6, "along b": 7.6, "at 2° from the normal to the bc plane": "over 50"}, "hole_density_of_states_mass_mₑ": 6.3, "effective_density_of_valence_states_at_300_K_per_cm3": 4e+20, "valence_top_at": "zone-boundary point k = (0.5, 0, 0)", "distance_to_the_next_valence_band_eV": 0.04}, "ground_state": {"method": "r²SCAN+rVV10", "program": "dft", "energy_above_hull_meV_per_atom": 197, "magnetic_order": "none"}, "notes_on_the_results": {"notes": ["Holes, whose edge lies at the zone-boundary point k = (0.5, 0, 0): 3.58 mₑ at 13° from the normal to the ab plane, 7.59 along b and 83 at 2° from the normal to the bc plane, with a harmonic mean of 7.09. Their density-of-states mass, with all bands and valleys, is 6.31 mₑ. At the edge's own wavevector, the next band lies 0.24 eV lower. Among the states within 0.1 eV of the edge, that vertical distance falls to about 0.04 eV.", "The remaining notes are on the crystal's structure and ground state.", "Its volume ends 5% smaller than in the measured structure from which it began. The calculation leaves out thermal and zero-point expansion."], "on_the_method": {"known_error": "We have no test on crystals of molecules or on bands as narrow as its electrons' and holes', whose masses depend strongly on the functional, and whose real carriers often hop as small polarons."}}, "run_times": {"this_property": ["r²SCAN+rVV10 single point with band energies, 6 runs (78 atoms, 18 k-points): from 10 s (bands at 1 k-point) to 3.3 min (bands at 320 k-points) on 16 vCPUs (Intel Xeon), summing to 7.7 min.", "BoltzTraP2, band interpolation and Boltzmann transport (78 atoms, 4 bands, 326 irreducible k-points): 3 s on 4 vCPUs (Intel Xeon).", "Together these used 2.1 vCPU-hours."]}}